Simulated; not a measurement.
{"formula": "Sr3CaZn8", "space_group": "R3m", "property": "Bader charges", "method": {"name": "r²SCAN, with Bader's analysis of the density", "program": "our DFT code", "known_error": "In our tests on over 100 crystals, our DFT code's and VASP's mean charges of an element differed by 0.01 e in the median, and by about 0.3 e at most, in perchlorates, where our DFT code's match a calculation with all the electrons."}, "notes": ["A Bader charge is not an oxidation state: in a salt it's usually smaller, and in an alloy it also counts how the atoms share the space.", "Our own script averages the atoms' charges, and gives any maximum of the density on a bond between two like atoms of a non-metal or metalloid to those atoms.", "Electrons between the atoms, as in an electride, count as an atom's unless the density has a maximum there."], "values": {"mean_charges_e": {"Sr": 1.22, "Ca": 1.3, "Zn": -0.62}, "mean_basin_volumes_Å3": {"Sr": 19.6, "Ca": 15.2, "Zn": 23.2}}, "structure": {"cell": {"a": 5.682, "c": 27.869}, "sites": [["Sr", "3a", 0, 0, 0], ["Sr", "3a", 0, 0, 0.1253], ["Sr", "3a", 0, 0, 0.5011], ["Ca", "3a", 0, 0, 0.6257], ["Zn", "3a", 0, 0, 0.3114], ["Zn", "3a", 0, 0, 0.8145], ["Zn", "9b", 0.1659, 0.8341, 0.8976], ["Zn", "9b", 0.1686, 0.8314, 0.3949]], "relaxed_in": "r²SCAN", "starting_structure": "a calculated one from the Alexandria database"}, "ground_state": {"method": "r²SCAN", "program": "our DFT code", "energy_above_hull_meV_per_atom": 78, "magnetic_order": "none"}, "run_times": {"this_property": ["Our DFT code, r²SCAN single point with Bader charges (12 atoms, 392 k-points): 63 s on 4 vCPUs (Intel Xeon)."]}}